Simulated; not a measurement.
{"formula": "BaGaPO", "space_group": "P3m1", "property": "Bader charges", "method": {"name": "r²SCAN, with Bader's analysis of the density", "program": "our DFT code", "known_error": "In our tests on over 100 crystals, our DFT code's and VASP's mean charges of an element differed by 0.01 e in the median, and by about 0.3 e at most, in perchlorates, where our DFT code's match a calculation with all the electrons."}, "notes": ["A Bader charge is not an oxidation state: in a salt it's usually smaller, and in an alloy it also counts how the atoms share the space.", "Our own script averages the atoms' charges, and gives any maximum of the density on a bond between two like atoms of a non-metal or metalloid to those atoms.", "The remaining notes are on the crystal's structure and ground state.", "The gap in r²SCAN is typically 20 to 30% too narrow, by our tests."], "values": {"mean_charges_e": {"Ba": 1.51, "Ga": 1.09, "P": -1.21, "O": -1.39}, "mean_basin_volumes_Å3": {"Ba": 25.9, "Ga": 14.5, "P": 30.8, "O": 15.9}}, "structure": {"cell": {"a": 4.032, "c": 6.189}, "sites": [["Ba", "1a", 0, 0, 0], ["Ga", "1b", "1/3", "2/3", 0.4628], ["P", "1c", "2/3", "1/3", 0.5901], ["O", "1b", "1/3", "2/3", 0.1622]], "relaxed_in": "r²SCAN", "starting_structure": "a calculated one from the Open Quantum Materials Database"}, "ground_state": {"method": "r²SCAN", "program": "our DFT code", "energy_above_hull_meV_per_atom": 71, "magnetic_order": "none"}, "run_times": {"this_property": ["Our DFT code, r²SCAN single point with Bader charges (4 atoms, 450 k-points): 4 s on 4 vCPUs (AMD EPYC)."]}}